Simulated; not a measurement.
{"formula": "C14H18Ag2Br4N2", "space_group": "P2_1/c", "property": "electric field gradients and quadrupole couplings", "method": {"name": "r²SCAN+rVV10", "program": "dft", "known_error": "In our tests on 74 crystals, 83 quadrupole couplings of various elements lay typically 10% from the measured ones, and within 25% four times in five, though small ones can be far off."}, "notes": ["The gradients are for atoms at rest. Vzz is the tensor's principal value of largest size. A coupling is the size of eQVzz/h, for the isotope's tabulated quadrupole moment Q (Stone, IAEA, INDC(NDS)-0833, 2021). A site's number counts its element's sites in the structure's order.", "Our tests had no ²H, and no ¹⁴N in a molecule. Where water or a CH₃, NH₃ or NH₄ group turns, a measured coupling is an average, and can be far smaller.", "The remaining notes are on the crystal's structure and ground state.", "r²SCAN+rVV10 puts Cu's and Ag's filled d levels too high, so such a compound's gap is typically 0.6 to 1.1 eV too narrow, and can close."], "caution": "Some of these results are doubtful; see the notes after them.", "values": {"sites": {"Ag": {"Vzz_1e21_V_per_m2": -2.62, "asymmetry": 0.34}, "C1": {"Vzz_1e21_V_per_m2": 4.17, "asymmetry": 0.2}, "C2": {"Vzz_1e21_V_per_m2": -1.05, "asymmetry": 0.88}, "C3": {"Vzz_1e21_V_per_m2": -3.56, "asymmetry": 0.64}, "C4": {"Vzz_1e21_V_per_m2": -3.38, "asymmetry": 0.59}, "C5": {"Vzz_1e21_V_per_m2": 3.35, "asymmetry": 0.18}, "C6": {"Vzz_1e21_V_per_m2": 3.27, "asymmetry": 0.19}, "C7": {"Vzz_1e21_V_per_m2": 4.42, "asymmetry": 0.07}, "N": {"Vzz_1e21_V_per_m2": -1.66, "asymmetry": 0.2, "isotope": "14N", "quadrupole_coupling_size_MHz": 0.821, "highest_NQR_line_MHz": 0.657}, "H1": {"Vzz_1e21_V_per_m2": 2.71, "asymmetry": 0.1, "isotope": "2H", "quadrupole_coupling_size_MHz": 0.187, "highest_NQR_line_MHz": 0.145}, "H2": {"Vzz_1e21_V_per_m2": 2.61, "asymmetry": 0.09, "isotope": "2H", "quadrupole_coupling_size_MHz": 0.18, "highest_NQR_line_MHz": 0.139}, "H3": {"Vzz_1e21_V_per_m2": 2.67, "asymmetry": 0.05, "isotope": "2H", "quadrupole_coupling_size_MHz": 0.185, "highest_NQR_line_MHz": 0.141}, "H4": {"Vzz_1e21_V_per_m2": 2.66, "asymmetry": 0.05, "isotope": "2H", "quadrupole_coupling_size_MHz": 0.183, "highest_NQR_line_MHz": 0.14}, "H5": {"Vzz_1e21_V_per_m2": 2.64, "asymmetry": 0.1, "isotope": "2H", "quadrupole_coupling_size_MHz": 0.182, "highest_NQR_line_MHz": 0.141}, "H6": {"Vzz_1e21_V_per_m2": 2.65, "asymmetry": 0.08, "isotope": "2H", "quadrupole_coupling_size_MHz": 0.183, "highest_NQR_line_MHz": 0.141}, "H7": {"Vzz_1e21_V_per_m2": 2.8, "asymmetry": 0.04, "isotope": "2H", "quadrupole_coupling_size_MHz": 0.194, "highest_NQR_line_MHz": 0.147}, "H8": {"Vzz_1e21_V_per_m2": 2.81, "asymmetry": 0.04, "isotope": "2H", "quadrupole_coupling_size_MHz": 0.194, "highest_NQR_line_MHz": 0.148}, "H9": {"Vzz_1e21_V_per_m2": 2.76, "asymmetry": 0.03, "isotope": "2H", "quadrupole_coupling_size_MHz": 0.19, "highest_NQR_line_MHz": 0.144}, "Br1": {"Vzz_1e21_V_per_m2": -10.8, "asymmetry": 0.72, "Vzz_axis": "towards a neighbouring H", "isotope": "79Br", "quadrupole_coupling_size_MHz": 80.9, "highest_NQR_line_MHz": 43.8}, "Br2": {"Vzz_1e21_V_per_m2": -14.8, "asymmetry": 0.42, "Vzz_axis": "at 88° to its shortest bond (to Ag)", "isotope": "79Br", "quadrupole_coupling_size_MHz": 110, "highest_NQR_line_MHz": 56.8}}}, "structure": {"cell": {"a": 8.857, "b": 16.154, "c": 6.846, "beta": 98.35}, "sites": [["Ag", "4e", 0.2261, 0.2469, 0.0989], ["C", "4e", 0.0431, 0.5564, 0.746], ["C", "4e", 0.0747, 0.5162, 0.5562], ["C", "4e", 0.2264, 0.6654, 0.848], ["C", "4e", 0.2645, 0.5346, 0.997], ["C", "4e", 0.3552, 0.6957, 0.9627], ["C", "4e", 0.3923, 0.5626, 0.1179], ["C", "4e", 0.439, 0.644, 0.0999], ["N", "4e", 0.184, 0.5862, 0.8666], ["H", "4e", 0.0081, 0.0113, 0.665], ["H", "4e", 0.0339, 0.1092, 0.782], ["H", "4e", 0.125, 0.5616, 0.4659], ["H", "4e", 0.1556, 0.0348, 0.0897], ["H", "4e", 0.1522, 0.703, 0.7435], ["H", "4e", 0.2225, 0.0285, 0.5001], ["H", "4e", 0.389, 0.7595, 0.9473], ["H", "4e", 0.4525, 0.5205, 0.2251], ["H", "4e", 0.4603, 0.1673, 0.3071], ["Br", "4e", 0.039, 0.1677, 0.3214], ["Br", "4e", 0.3677, 0.1444, 0.8697]], "relaxed_in": "r²SCAN+rVV10", "starting_structure": "a measured one from the Crystallography Open Database"}, "ground_state": {"method": "r²SCAN+rVV10", "program": "dft", "energy_above_hull_meV_per_atom": 157, "magnetic_order": "none"}, "notes_on_the_results": {"notes": ["By Löwdin's projections, Br1's p orbital along the axis of Vzz holds 1.94 electrons, and the two across it 1.86 each on average; Br2's p orbital along the axis of Vzz holds 1.95 electrons, and the two across it 1.85 each on average. These counts move charge from anions to cations, so they compare only between sites with like neighbours, and to about 0.03 electron. In our tests an imbalance of under 0.2 electron followed the gradient poorly.", "Where the asymmetry is near 1, Vzz's sign and axis say little.", "The remaining notes are on the crystal's structure and ground state.", "Its volume ends 5% smaller than in the measured structure from which it began. The calculation leaves out thermal and zero-point expansion."]}, "run_times": {"this_property": ["r²SCAN+rVV10 single point with electric field gradients (80 atoms, 48 k-points): 39 s on 16 vCPUs (AMD EPYC).", "r²SCAN+rVV10 single point (80 atoms, 48 k-points): 64 s on 16 vCPUs (AMD EPYC).", "Together these used 27 vCPU-minutes."]}}